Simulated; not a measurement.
{"formula": "C12H11Fe2NO8S2", "space_group": "P-1", "property": "relaxed structure and formation energy", "method": {"name": "r²SCAN+rVV10", "program": "dft", "known_error": "On molecular and organic crystals with hydrogen in our tests, none with a Hubbard U, it put 14 formation energies 0.1 eV per atom below their measured enthalpies, and made volumes 5% too small, on average. Its competing phases and elements may have used any of our builds. Put on one zero, their energies agreed within 0.13 meV per atom in nine of ten, but about one magnetic run in fifty ended in another state."}, "notes": ["The hull is built from a list of measured and predicted phases of these elements, in the same method. Most of those were relaxed by a learned potential and then loosely by DFT, which in a few left the potential's cell as it was.", "In our tests the cohesive energies of 22 transition metals missed by 0.4 eV per atom on average, and a compound carries its elements' errors in proportion.", "The formation energy leaves out zero-point energy, which matters with so much hydrogen.", "The cohesive energy is relative to free atoms, and not to free molecules.", "An organic compound can lie far above the hull and still keep, since its bonds change only over high barriers.", "The groups are judged by their atoms' distances, and leave out bonds to metals.", "A label such as H1 counts that element's sites, in the structure's order.", "Our list of phases has no other structure of this formula, so none was compared.", "In a crystal of molecules, the gap in r²SCAN+rVV10 was typically 35 to 45% narrower than by G₀W₀ in our tests."], "structure": {"cell": {"a": 7.348, "b": 11.269, "c": 11.708, "alpha": 117.9, "beta": 89.24, "gamma": 102.2}, "sites": [["N", "2i", 0.2343, 0.3303, 0.1796], ["H", "2i", 0.0375, 0.6355, 0.8171], ["H", "2i", 0.0437, 0.5531, 0.1284], ["H", "2i", 0.0451, 0.1622, 0.0401], ["H", "2i", 0.1157, 0.4064, 0.0106], ["H", "2i", 0.1314, 0.5024, 0.3026], ["H", "2i", 0.2739, 0.1365, 0.0489], ["H", "2i", 0.3358, 0.3312, 0.8481], ["H", "2i", 0.3624, 0.2545, 0.949], ["H", "2i", 0.4276, 0.1837, 0.7877], ["H", "2i", 0.4374, 0.4891, 0.3167], ["H", "2i", 0.5128, 0.3355, 0.2169], ["Fe", "2i", 0.0791, 0.2239, 0.4083], ["Fe", "2i", 0.3351, 0.1, 0.3183], ["C", "2i", 0.0746, 0.6779, 0.5963], ["C", "2i", 0.0786, 0.917, 0.5906], ["C", "2i", 0.1084, 0.4213, 0.2012], ["C", "2i", 0.1391, 0.31, 0.5779], ["C", "2i", 0.1382, 0.4855, 0.1124], ["C", "2i", 0.1673, 0.1866, 0.1056], ["C", "2i", 0.2263, 0.9303, 0.2873], ["C", "2i", 0.3829, 0.6347, 0.0767], ["C", "2i", 0.3957, 0.3768, 0.2666], ["C", "2i", 0.4221, 0.2791, 0.8752], ["C", "2i", 0.4663, 0.1403, 0.4625], ["C", "2i", 0.5079, 0.0711, 0.2091], ["O", "2i", 0.148, 0.822, 0.2674], ["O", "2i", 0.1773, 0.0115, 0.5919], ["O", "2i", 0.179, 0.6157, 0.5982], ["O", "2i", 0.1838, 0.3693, 0.6873], ["O", "2i", 0.2829, 0.6296, 0.9923], ["O", "2i", 0.3292, 0.5642, 0.1421], ["O", "2i", 0.3788, 0.9438, 0.8619], ["O", "2i", 0.4485, 0.8277, 0.4421], ["S", "2i", 0.0894, 0.0854, 0.195], ["S", "2i", 0.3731, 0.3297, 0.4011]], "relaxed_in": "r²SCAN+rVV10", "before_relaxation": {"source": "a measured one from the Crystallography Open Database", "space_group": "P-1", "cell": {"a": 7.547, "b": 11.564, "c": 11.648, "alpha": 116.8, "beta": 90.82, "gamma": 102.4}, "sites": [["N", "2i", 0.2402, 0.3332, 0.1742], ["H", "2i", 0.0097, 0.6298, 0.8146], ["H", "2i", 0.0553, 0.5489, 0.1348], ["H", "2i", 0.0611, 0.1787, 0.04], ["H", "2i", 0.1182, 0.4247, 0.0247], ["H", "2i", 0.1451, 0.4902, 0.2937], ["H", "2i", 0.2601, 0.1549, 0.0479], ["H", "2i", 0.3556, 0.3276, 0.854], ["H", "2i", 0.3828, 0.261, 0.945], ["H", "2i", 0.4276, 0.1943, 0.7986], ["H", "2i", 0.4416, 0.4731, 0.3032], ["H", "2i", 0.4954, 0.3363, 0.2155], ["Fe", "2i", 0.0821, 0.2274, 0.4025], ["Fe", "2i", 0.3268, 0.1053, 0.3163], ["C", "2i", 0.0735, 0.6761, 0.6023], ["C", "2i", 0.0775, 0.9114, 0.597], ["C", "2i", 0.1187, 0.4223, 0.2013], ["C", "2i", 0.1407, 0.3097, 0.5756], ["C", "2i", 0.142, 0.4914, 0.1176], ["C", "2i", 0.1663, 0.1933, 0.1009], ["C", "2i", 0.2163, 0.9371, 0.2836], ["C", "2i", 0.3761, 0.6382, 0.0806], ["C", "2i", 0.3983, 0.3746, 0.2642], ["C", "2i", 0.4308, 0.279, 0.8754], ["C", "2i", 0.4598, 0.1394, 0.4624], ["C", "2i", 0.4984, 0.0741, 0.2079], ["O", "2i", 0.1413, 0.832, 0.2645], ["O", "2i", 0.1767, 0.0013, 0.5967], ["O", "2i", 0.1769, 0.6172, 0.6031], ["O", "2i", 0.1799, 0.3634, 0.6851], ["O", "2i", 0.2749, 0.6317, 0.9963], ["O", "2i", 0.3282, 0.5715, 0.1493], ["O", "2i", 0.3924, 0.9439, 0.8606], ["O", "2i", 0.4547, 0.8352, 0.4438], ["S", "2i", 0.0876, 0.0951, 0.1898], ["S", "2i", 0.3725, 0.3288, 0.3988]]}}, "values": {"formation_energy_eV_per_atom": -0.456, "energy_above_hull_meV_per_atom": 276, "cohesive_energy_eV_per_atom": 4.95, "band_gap_eV": 2.01, "gap_is_direct": false, "least_direct_gap_eV": 2.02, "density_g_per_cm3": 1.89, "volume_Å3_per_atom": 11.57, "magnetic_order": "none", "covalent_groups_of_non_metals_per_formula_unit": {"C6H11NO2S2": 1, "CO": 6}, "dimensions_of_bonding": 0, "is_polar": false, "nearest_neighbours_Å": {"H–C": 1.09, "C–O": 1.15, "N–C": 1.41, "Fe–C": 1.76, "C–S": 1.88}, "neighbours": {"N": "3 C (2 at 1.41 and 1 at 1.46 Å)", "H1, H2, H3, H4, H5, H6, H7, H8, H9, H10 and H11": "1 C at 1.09 Å", "Fe1 and Fe2": "3 C at 1.76 to 1.77 Å, 2 S at 2.25 to 2.26 Å and 1 Fe at 2.51 Å", "C1, C2, C4, C7, C11 and C12": "1 O at 1.15 Å and 1 Fe at 1.76 to 1.77 Å (O–C–Fe 177 to 178°)", "C3": "2 H at 1.09 Å (108° apart), 1 N at 1.46 Å and 1 C at 1.51 Å (N–C–C 111°)", "C5": "2 H at 1.09 Å (109° apart), 1 O at 1.44 Å and 1 C at 1.51 Å (O–C–C 107°)", "C6 and C9": "2 H at 1.09 Å (109° apart), 1 N at 1.41 Å and 1 S at 1.88 Å (N–C–S 116 to 118°)", "C8": "2 O at 1.21 and 1.34 Å (124° apart) and 1 C at 1.49 Å", "C10": "3 H at 1.09 Å and 1 C at 1.49 Å", "O1, O2, O3, O4, O5, O7 and O8": "1 C at 1.15 to 1.21 Å", "O6": "2 C at 1.34 and 1.44 Å (116° apart)", "S1 and S2": "1 C at 1.88 Å and 2 Fe at 2.25 to 2.26 Å"}, "lowest_mixture_of_other_formulas": [{"formula": "C", "share_of_atoms": 0.299}, {"formula": "NH4HCO3", "space_group": "Pccn", "share_of_atoms": 0.278, "formation_energy_eV_per_atom": -0.965, "structure_is_from": "the Materials Project"}, {"formula": "H2O", "space_group": "R-3", "share_of_atoms": 0.25, "formation_energy_eV_per_atom": -1.067, "structure_is_from": "the Materials Project"}, {"formula": "FeS2", "space_group": "Pnnm", "share_of_atoms": 0.083, "formation_energy_eV_per_atom": -0.57, "structure_is_from": "the Materials Project"}, {"formula": "Fe2O3", "space_group": "R-3c", "share_of_atoms": 0.069, "formation_energy_eV_per_atom": -1.735, "structure_is_from": "the Materials Project"}, {"formula": "CO2", "space_group": "Pa-3", "share_of_atoms": 0.021, "formation_energy_eV_per_atom": -1.384, "structure_is_from": "the Materials Project"}], "energy_above_that_mixture_meV_per_atom": 276}, "measured": ["Measured at 113 K: a = 7.547 Å, b = 11.564 Å, c = 11.648 Å, α = 116.80°, β = 90.82° and γ = 102.40° (Song et al., Organometallics, 2007; COD 4073683). The relaxed volume is 5.2% smaller. In the measured cell, the relaxed fractional coordinates put every atom but H within 0.16 Å of its measured place, and every H within 0.27 Å. A measured place of H is often rough, above all where it was found with X-rays, which hardly see H and put it too near the atom that it is bonded to."], "notes_on_the_results": {"notes": ["DFT reaches this structure both by itself and after a learned potential has taken the relaxation's first steps. No distortion of lower symmetry was looked for, except any that an order of spins or orbitals brings, so the crystal may be unstable against one.", "Its volume ends 5% smaller than in the measured structure from which it began. The calculation leaves out thermal and zero-point expansion.", "The strongest bonds, judged by their lengths, form separate Fe₂C₁₂O₈NH₁₁S₂ groups, and the shortest contact between those is H–H at 2.15 Å. Between atoms other than H it is O–O at 3.00 Å.", "The formation energy is relative to N₂ molecules, H₂ molecules, ferromagnetic bcc Fe, graphite, O₂ molecules and orthorhombic S₈.", "The FeS₂ in the mixture lies 7 meV per atom below its usual form, which is in space group Pa-3 (COD 7700358).", "No moments survive from a start with parallel spins.", "The band gap is indirect, from a point near k = (0.19, 0.17, −0.29) to the zone-boundary point k = (0, 0, 0.5). At their nearest, the two edges' k-points lie 0.28 Å⁻¹ apart. The least direct gap lies at Γ. Here k is in the reciprocal axes of the conventional cell."]}, "run_times": {"relaxation_and_ground_state": ["The learned potential PET-OMat, first guess at the structure, which DFT may not use (72 atoms): 36 s on 4 vCPUs (AMD EPYC).", "r²SCAN+rVV10 single point, 2 runs (72 atoms, 12 k-points, spin-polarised): 24 to 32 s each on 16 vCPUs (Intel Xeon).", "r²SCAN+rVV10 relaxation, 4 runs (72 atoms): from 9 s (12 k-points, 2 steps) to 81 s (12 k-points, 16 steps) on 16 vCPUs (Intel Xeon), summing to 3.4 min.", "r²SCAN+rVV10 single point with band energies, 2 runs (72 atoms, 12 k-points): 31 s (bands at 83 k-points) and 32 s (bands at 44 k-points) on 16 vCPUs.", "Together these used 88 vCPU-minutes."]}}